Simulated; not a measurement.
{"formula": "ZnSnF6", "space_group": "R-3", "property": "electric field gradients and quadrupole couplings", "method": {"name": "r²SCAN", "program": "dft", "known_error": "In our tests on 74 crystals, 83 quadrupole couplings of various elements lay typically 10% from the measured ones, and within 25% four times in five, though small ones can be far off."}, "notes": ["The gradients are for atoms at rest. Vzz is the tensor's principal value of largest size. A coupling is the size of eQVzz/h, for the isotope's tabulated quadrupole moment Q (Stone, IAEA, INDC(NDS)-0833, 2021).", "Spin–orbit coupling is left out, which can move the gradients at and beside Sn. In our tests it moved some heavy elements' by next to nothing, and Bi's in Bi₂Se₃ by over half.", "The remaining notes are on the crystal's structure and ground state.", "The gap of a halide in r²SCAN is typically 25 to 35% too narrow, by our tests."], "values": {"sites": {"Zn": {"Vzz_1e21_V_per_m2": -0.59, "asymmetry": 0.0, "Vzz_axis": "along c", "isotope": "67Zn", "quadrupole_coupling_size_MHz": 1.73, "highest_NQR_line_MHz": 0.519}, "Sn": {"Vzz_1e21_V_per_m2": -0.89, "asymmetry": 0.0}, "F": {"Vzz_1e21_V_per_m2": 13.8, "asymmetry": 0.21}}}, "structure": {"cell": {"a": 5.139, "c": 13.935}, "sites": [["Zn", "3a", 0, 0, 0], ["Sn", "3b", 0, 0, 0.5], ["F", "18f", 0.0038, 0.3733, 0.2488]], "relaxed_in": "r²SCAN", "starting_structure": "a calculated one from the Materials Project"}, "ground_state": {"method": "r²SCAN", "program": "dft", "energy_above_hull_meV_per_atom": 0, "magnetic_order": "none"}, "run_times": {"this_property": ["r²SCAN single point with electric field gradients (8 atoms, 432 k-points): 7 s on 4 vCPUs (Intel Xeon)."]}}